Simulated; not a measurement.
{"series": "Guests put into the same voids of amorphous Ta₅₀Si₂₀N₃₀, in which only the guest changes", "guest": "Li", "host": "amorphous Ta₅₀Si₂₀N₃₀", "what": "One extra Li atom, put in turn into each cell's roomiest void and the roomiest that lies 4.5 Å or more from that, and the lowest way that was found out of the place in which it comes to rest. That can be the site of a host atom, which it has pushed away. These are single hops, often uphill or with neighbours moving too, and not a path across the film.", "method": "Plane-wave PAW DFT in our DFT code, in neutral cells at the host's own lattice, with a Gaussian smearing of 0.1 eV and no vibrational terms. r²SCAN relaxed the atoms to about 0.025 eV/Å, and ran climbing-image elastic bands to 0.06, at the one k-point (¼, ¼, ¼) and without the program's default test that a top has only one unstable direction. Its energies are single points with a search for lower electronic states, on a shifted 2×2×2 mesh, with a smooth cutoff centred on 510 eV, and are extrapolated to no smearing. PBEsol and RPBE have the same structures, scaled to the host's volume in that functional, with no relaxation or search of their own, so a very low barrier can come out negative. They start from r²SCAN's state, or for a foreign guest from V to Ni afresh, with a moment on it.", "search": "The learned potential PET-MAD-S 1.6 let the guest fall, up to six times, to any lower state that it found within 2 Å or behind a barrier under 0.3 eV. It then pulled it in up to 16 directions until it rested in a well 2 Å or more away, and relaxed up to six of those paths. r²SCAN ran up to four of the lowest. From r²SCAN's start, another learned potential then made bands to up to 32 points around the guest, and r²SCAN ran up to three of the lowest. Where r²SCAN met a lower start, both searches proposed again from there, for up to six rounds in all. r²SCAN's lowest band from the last start that moves the guest 1.8 Å or more is given, with any that ends in a well preferred. In 1 of the voids a like guest's result pointed to a much lower path or site, so its path, or its whole structure with this guest in its place, was tried too, with more rounds from any lower start. ", "definitions": "The solution energy is the cell's with the guest, less the host's and that of an atom of the guest's element. Where the host relaxed to a lower state once the guest was taken out, that state is the reference (host_settled_by_eV). The barrier is the path's top over its start, and the top over the element is the sum of those two. Any settling of the glass along the path counts in its top and end. An element's reference is its crystal, relaxed in each functional: body-centred cubic Li. A rate is (kT/h) exp(−barrier/kT), with that prefactor assumed, for a guest that is already at the start. It ignores the hop back, and so is no rate of diffusion. Neighbours lie within 0.45 Å of the sum of the two covalent radii. Charges and volumes are Bader's, and are null where the program warned of unstable basins at or beside the guest, and for Be, whose charges proved erratic. Moments are Hirshfeld's, and in a host that is otherwise no magnet a small one on the cell alone may be an artefact. atoms_near lists those within 3.6 Å of the guest, by their x, y and z from it in Å. band is at the one k-point, and gives each image's distance of the guest from its start in Å, and its energy in eV. Of the other bands, an unfinished one was usually stopped as too high, so its top is no saddle, and one to no well ends under 0.05 eV below its top. band's_warnings are the program's own codes. estimated_change_at_a_relaxed_volume_eV comes from the pressures and the bulk modulus, and isn't included in any value.", "lab_check": "This missed its check. It rests on three loose measurements of Cu's activation energy, with a mark of 25% on average. The last probably includes the energy of solution, and our mean top over the element is 58% under it. We found no value that we could use for amorphous Ta–N, Ta–Si–N, Ti–Si–N, W–N or a carbide. In 32 scored cases in metallic glasses the same barrier was on average 53% off, and too low in all. So these single hops' barriers and rates shouldn't be taken for those of long-range diffusion. No solution energy was checked.", "known_errors": "Sites differ, so in nitrides and carbides a case's mean solution energy has a standard error of about 0.24 eV (34% of its typical size), and its mean barrier one of 0.23 eV (18%). In other hosts those are 0.16 eV (26%) and 0.18 eV (16%). A missed path leaves a barrier too high, and a missed site leaves a solution energy too high and usually its barrier too low. A settling of the glass that no run exposed counts as binding, and leaves a solution energy too low. The later rounds of the search lowered the first round's top by over 0.1 eV in 161 of 791 voids. In 5% of hops the motion across the top is chiefly the host's, so the barrier of the guest's own step may differ. In 15 cases, a search twice as hard from another seed moved 90 solution energies by a mean of 0.24 eV (31% of their mean size): 22 down and 14 up by over 0.1 eV, and at worst by 2.0. It moved 88 barriers by a mean of 0.29 eV (22% of their mean size): 22 down and 24 up by over 0.1 eV, and at worst by 2.5. It moved those 15 cases' mean barriers by a mean of 0.16 eV (12% of their mean size). Going from the one k-point to the mesh moved 1309 barriers of voids and vacancies by a mean of 0.05 eV (5% of their mean size), and a 3×3×3 mesh then moved 16 voids' barriers by a mean of 0.02 eV (1% of their mean size). VASP's r²SCAN, on the same structures, differed from 23 barriers by a mean of 0.005 eV (0.5% of their mean size). The test of a top's order left 13 voids' barriers unchanged, 12 of them in metallic glasses. Three more, in trial cells of nitrides, gave no comparison, as the repeat found a lower start. No larger cell was tried.", "the_host": {"cells": "3 periodic cells with no surface, chosen from four or five for a low energy and no strong Bragg peak, though so small a cell can be partly ordered or demixed. Learned potentials quenched them from the melt (NEP89, under 1 GPa, at about 9, 30 and 100 K/ps), with springs to keep hot anions from pairing. The learned PET-MAD-S 1.6 annealed each briefly and kept whichever of 750 or more local disturbances, swaps of unlike atoms among them, lowered it, and r²SCAN relaxed it to about zero stress. Such a glass can still settle further, and a deposited film can be more porous, less pure or crystalline.", "atoms_in_a_cell": {"N": 33, "Si": 22, "Ta": 55}, "in_r²SCAN_without_spin": {"density_g_cm3": 12.28, "one_cell's_rough_bulk_modulus_GPa": 220, "states_at_the_Fermi_level_per_eV_and_atom": 0.37, "mean_Bader_charges_e": {"N": -1.72, "Si": -0.85, "Ta": 1.37}}}, "over_the_voids": {"solution_energy_eV": {"count": 6, "mean": {"r²SCAN": -0.04, "PBEsol": -0.11, "RPBE": 0.03}, "r²SCAN's_range": [-0.62, 0.5], "r²SCAN's_standard_error": 0.16, "methods'_agreement_beyond_0.05_eV": {"on_each_member's_sign": {"agree": 5, "disagree": 0, "too_close_to_tell": 1}, "on_each_pair's_order": {"agree": 15, "disagree": 0}}}, "barrier_eV": {"count": 6, "mean": {"r²SCAN": 1.02, "PBEsol": 1.13, "RPBE": 1.01}, "r²SCAN's_range": [0.33, 1.55], "r²SCAN's_standard_error": 0.18, "methods'_agreement_beyond_0.05_eV": {"on_each_member's_sign": {"agree": 6, "disagree": 0}, "on_each_pair's_order": {"agree": 13, "disagree": 0, "too_close_to_tell": 2}}}, "top_over_the_element_eV": {"count": 6, "mean": {"r²SCAN": 0.98, "PBEsol": 1.01, "RPBE": 1.04}, "r²SCAN's_range": [0.05, 1.5], "r²SCAN's_standard_error": 0.22, "methods'_agreement_beyond_0.05_eV": {"on_each_member's_sign": {"agree": 5, "disagree": 0, "too_close_to_tell": 1}, "on_each_pair's_order": {"agree": 13, "disagree": 0, "too_close_to_tell": 2}}}}, "voids": [{"cell": 1, "solution_energy_eV": {"r²SCAN": -0.29, "PBEsol": -0.37, "RPBE": -0.22}, "barrier_eV": {"r²SCAN": 0.33, "PBEsol": 0.47, "RPBE": 0.34}, "top_over_the_element_eV": {"r²SCAN": 0.05, "PBEsol": 0.1, "RPBE": 0.12}, "end_over_start_eV": {"r²SCAN": 0.23, "PBEsol": 0.44, "RPBE": 0.26}, "log10_of_the_hop's_rate_per_s": {"100 °C": {"r²SCAN": 8.4, "PBEsol": 6.6, "RPBE": 8.4, "spread": 1.8}, "400 °C": {"r²SCAN": 10.6, "PBEsol": 9.7, "RPBE": 10.6, "spread": 0.9}}, "in_r²SCAN": {"start's_distance_from_the_void_Å": 0.5, "at_the_start": {"neighbours": {"N": {"count": 1, "shortest_Å": 2.15, "mean_Å": 2.15}, "Si": {"count": 3, "shortest_Å": 2.32, "mean_Å": 2.58}, "Ta": {"count": 7, "shortest_Å": 2.63, "mean_Å": 3.0}}, "charge_e": 0.83, "volume_Å³": 3.0, "moment_μB": 0.0, "atoms_near": "N -0.95 1.70 -0.91; Si 0.16 -1.10 -2.04; Ta -0.92 0.09 2.46; Si -0.87 -2.21 1.19; Ta 0.53 2.68 0.37; Si 1.85 0.72 1.93; Ta -2.27 0.21 -1.80; Si -2.77 -0.71 0.59; Ta 2.61 0.04 -1.40; N -1.00 2.14 1.81; N 1.73 2.07 -1.35; Ta 0.27 1.39 -2.78; Ta -2.62 1.88 0.56; Ta 1.46 -1.95 2.31"}, "host_atoms_displaced_over_1_Å_at_the_start": {}, "rise_in_the_cell's_pressure_on_insertion_GPa": 1.06, "estimated_change_at_a_relaxed_volume_eV": {"solution_energy": -0.02, "barrier": -0.02}, "at_the_top": {"neighbours": {"Si": {"count": 4, "shortest_Å": 2.25, "mean_Å": 2.49}, "Ta": {"count": 4, "shortest_Å": 2.66, "mean_Å": 3.02}}, "charge_e": 0.83, "volume_Å³": 3.1, "moment_μB": 0.0, "atoms_near": "Si -0.61 0.62 -2.08; Si -1.62 -0.84 1.51; Si 1.31 -2.22 -0.49; Ta 0.76 -0.45 2.51; Si 2.64 0.01 0.62; Ta 1.86 1.67 -1.28; Si 1.19 2.18 1.97; Ta -1.55 1.59 2.45; Ta 1.06 -1.08 -2.94; Si -2.18 -2.53 -0.06; Si 0.12 -2.87 1.84"}, "moving_most_across_the_top": "the guest", "at_the_end": {"neighbours": {"Si": {"count": 4, "shortest_Å": 2.24, "mean_Å": 2.41}, "Ta": {"count": 5, "shortest_Å": 2.9, "mean_Å": 3.15}}, "charge_e": 0.83, "volume_Å³": 3.1, "moment_μB": 0.0}, "jump_Å": 2.23, "neighbours_left_behind": 7, "other_atoms_that_moved_over_1_Å": [], "band": [[0.0, 0.0], [0.4, 0.05], [0.9, 0.13], [1.3, 0.28], [1.7, 0.32], [2.2, 0.29], [2.2, 0.27]], "other_bands'_tops_eV": ["0.32 (to no well)", "1.26 (unfinished)", "1.46 (unfinished)"], "moved_with_spin": false, "rise_in_the_cell's_pressure_from_start_to_top_GPa": 0.36}}, {"cell": 1, "solution_energy_eV": {"r²SCAN": 0.09, "PBEsol": -0.01, "RPBE": 0.14}, "barrier_eV": {"r²SCAN": 1.41, "PBEsol": 1.55, "RPBE": 1.36}, "top_over_the_element_eV": {"r²SCAN": 1.5, "PBEsol": 1.54, "RPBE": 1.5}, "end_over_start_eV": {"r²SCAN": 0.74, "PBEsol": 0.86, "RPBE": 0.66}, "log10_of_the_hop's_rate_per_s": {"100 °C": {"r²SCAN": -6.2, "PBEsol": -8.1, "RPBE": -5.5, "spread": 2.6}, "400 °C": {"r²SCAN": 2.6, "PBEsol": 1.5, "RPBE": 3.0, "spread": 1.5}}, "in_r²SCAN": {"start's_distance_from_the_void_Å": 0.2, "at_the_start": {"neighbours": {"N": {"count": 2, "shortest_Å": 2.07, "mean_Å": 2.1}, "Si": {"count": 2, "shortest_Å": 2.38, "mean_Å": 2.41}, "Ta": {"count": 7, "shortest_Å": 2.51, "mean_Å": 2.76}}, "charge_e": 0.82, "volume_Å³": 2.7, "moment_μB": 0.0, "atoms_near": "N 0.20 1.80 1.00; N -1.65 1.01 -0.91; Si 0.81 -1.82 -1.29; Si 2.18 -0.81 0.77; Ta 0.23 2.10 -1.35; Ta -1.84 1.31 1.15; Ta -0.36 -2.35 1.13; Ta 0.72 0.30 2.66; Ta -0.80 -0.11 -2.66; Ta 2.29 1.82 0.70; Ta 2.63 0.15 -1.64; Si -2.92 -1.30 0.62; N 1.20 0.94 -2.88; N -0.11 -1.63 3.02"}, "host_atoms_displaced_over_1_Å_at_the_start": {}, "rise_in_the_cell's_pressure_on_insertion_GPa": 0.73, "estimated_change_at_a_relaxed_volume_eV": {"solution_energy": -0.01, "barrier": -0.02}, "at_the_top": {"neighbours": {"N": {"count": 1, "shortest_Å": 1.77, "mean_Å": 1.77}, "Si": {"count": 2, "shortest_Å": 2.25, "mean_Å": 2.36}, "Ta": {"count": 5, "shortest_Å": 2.41, "mean_Å": 2.73}}, "charge_e": 0.81, "volume_Å³": 2.6, "moment_μB": 0.0, "atoms_near": "N -0.18 1.73 -0.32; Si -1.71 -0.71 1.27; Ta 0.33 0.81 -2.25; Si 2.15 -1.09 -0.58; N -1.31 -0.61 -2.04; Ta 1.03 -1.62 1.79; Ta -0.42 1.96 1.78; Ta -0.49 -2.47 -0.95; Ta 1.67 2.73 -0.52; N 1.55 2.53 1.74; N 0.19 -3.38 0.92; N 2.49 1.61 -2.04"}, "moving_most_across_the_top": "the guest", "at_the_end": {"neighbours": {"N": {"count": 2, "shortest_Å": 1.87, "mean_Å": 1.87}, "Si": {"count": 1, "shortest_Å": 2.37, "mean_Å": 2.37}, "Ta": {"count": 7, "shortest_Å": 2.52, "mean_Å": 2.87}}, "charge_e": 0.83, "volume_Å³": 2.7, "moment_μB": 0.0}, "jump_Å": 3.4, "neighbours_left_behind": 8, "other_atoms_that_moved_over_1_Å": ["Ta 1.9"], "band": [[0.0, 0.0], [0.1, 0.48], [0.1, 1.15], [0.0, 1.07], [0.3, 1.13], [1.0, 1.32], [1.7, 1.38], [2.2, 1.29], [2.9, 0.82], [3.3, 0.71], [3.4, 0.76]], "band's_warnings": ["neb_end_point"], "other_bands'_tops_eV": ["1.84 (unfinished)", "2.50 (unfinished)", "2.79 (unfinished)"], "moved_with_spin": false, "rise_in_the_cell's_pressure_from_start_to_top_GPa": 0.5}}, {"cell": 2, "solution_energy_eV": {"r²SCAN": -0.15, "PBEsol": -0.29, "RPBE": -0.08}, "barrier_eV": {"r²SCAN": 0.87, "PBEsol": 0.88, "RPBE": 0.85}, "top_over_the_element_eV": {"r²SCAN": 0.73, "PBEsol": 0.59, "RPBE": 0.77}, "end_over_start_eV": {"r²SCAN": 0.56, "PBEsol": 0.58, "RPBE": 0.57}, "log10_of_the_hop's_rate_per_s": {"100 °C": {"r²SCAN": 1.1, "PBEsol": 0.9, "RPBE": 1.4, "spread": 0.5}, "400 °C": {"r²SCAN": 6.6, "PBEsol": 6.5, "RPBE": 6.8, "spread": 0.3}}, "in_r²SCAN": {"start's_distance_from_the_void_Å": 0.6, "at_the_start": {"neighbours": {"N": {"count": 2, "shortest_Å": 1.96, "mean_Å": 2.06}, "Si": {"count": 1, "shortest_Å": 2.48, "mean_Å": 2.48}, "Ta": {"count": 7, "shortest_Å": 2.58, "mean_Å": 2.89}}, "charge_e": 0.84, "volume_Å³": 3.0, "moment_μB": 0.0, "atoms_near": "N 0.41 -1.92 0.14; N 2.14 -0.01 -0.29; Si 0.20 1.99 -1.46; Ta 1.67 1.85 0.67; Ta -1.43 -1.95 -1.01; N -0.17 2.07 1.65; N -2.35 0.04 -1.26; Ta -0.32 0.32 2.73; Ta 1.73 -1.65 -1.44; Ta 2.30 -0.90 1.61; Si -0.01 -2.37 1.79; N -0.01 -1.55 -2.59; Si -1.13 2.99 0.52; Ta -3.22 -0.04 0.52; Ta -1.27 0.14 -3.01; N -2.35 0.19 2.50; N -2.68 2.12 0.58; N -2.76 -1.99 0.78"}, "host_atoms_displaced_over_1_Å_at_the_start": {}, "rise_in_the_cell's_pressure_on_insertion_GPa": 0.53, "estimated_change_at_a_relaxed_volume_eV": {"solution_energy": -0.01, "barrier": 0.0}, "at_the_top": {"neighbours": {"N": {"count": 2, "shortest_Å": 1.85, "mean_Å": 1.91}, "Si": {"count": 1, "shortest_Å": 2.16, "mean_Å": 2.16}, "Ta": {"count": 6, "shortest_Å": 2.38, "mean_Å": 2.84}}, "charge_e": 0.83, "volume_Å³": 2.7, "moment_μB": 0.0, "atoms_near": "N 1.52 -0.28 1.01; N -0.59 -1.52 -1.12; Si -0.61 2.07 -0.03; Ta 1.17 -2.07 -0.05; Ta -2.00 0.00 -1.73; N -0.16 -2.17 1.53; Ta 0.99 1.53 1.98; Ta -2.02 -2.04 0.41; N -0.37 0.51 -2.89; N -3.03 -0.13 0.06; N 2.45 -0.75 -1.71; Ta 3.03 0.51 -0.16; Ta 1.66 0.91 -2.77; Ta 0.06 -1.57 -3.16; Ta 1.63 -1.18 2.91; Ta 1.69 3.09 -0.62"}, "moving_most_across_the_top": "the guest", "at_the_end": {"neighbours": {"N": {"count": 4, "shortest_Å": 1.96, "mean_Å": 2.2}, "Si": {"count": 1, "shortest_Å": 2.21, "mean_Å": 2.21}, "Ta": {"count": 8, "shortest_Å": 2.46, "mean_Å": 2.85}}, "charge_e": 0.83, "volume_Å³": 2.6, "moment_μB": 0.0}, "jump_Å": 2.33, "neighbours_left_behind": 5, "other_atoms_that_moved_over_1_Å": [], "band": [[0.0, 0.0], [0.3, 0.11], [0.7, 0.37], [1.1, 0.71], [1.5, 0.93], [1.9, 0.76], [2.3, 0.62]], "other_bands'_tops_eV": ["0.93", "1.52 (unfinished)", "1.60 (unfinished)"], "moved_with_spin": false, "rise_in_the_cell's_pressure_from_start_to_top_GPa": 0.14}}, {"cell": 2, "solution_energy_eV": {"r²SCAN": 0.25, "PBEsol": 0.24, "RPBE": 0.3}, "barrier_eV": {"r²SCAN": 1.09, "PBEsol": 1.11, "RPBE": 1.02}, "top_over_the_element_eV": {"r²SCAN": 1.34, "PBEsol": 1.36, "RPBE": 1.31}, "end_over_start_eV": {"r²SCAN": -0.4, "PBEsol": -0.53, "RPBE": -0.37}, "log10_of_the_hop's_rate_per_s": {"100 °C": {"r²SCAN": -1.8, "PBEsol": -2.1, "RPBE": -0.9, "spread": 1.2}, "400 °C": {"r²SCAN": 5.0, "PBEsol": 4.8, "RPBE": 5.5, "spread": 0.7}}, "in_r²SCAN": {"start's_distance_from_the_void_Å": 0.5, "at_the_start": {"neighbours": {"N": {"count": 4, "shortest_Å": 1.95, "mean_Å": 2.1}, "Si": {"count": 1, "shortest_Å": 2.59, "mean_Å": 2.59}, "Ta": {"count": 9, "shortest_Å": 2.42, "mean_Å": 2.89}}, "charge_e": 0.85, "volume_Å³": 2.6, "moment_μB": 0.0, "atoms_near": "N 0.07 -0.67 1.83; N 1.16 -0.66 -1.53; N 1.52 1.47 0.19; N -0.96 1.78 1.03; Ta 0.79 1.32 -1.86; Si -2.44 -0.61 -0.59; Ta -0.76 -2.35 0.79; Ta 0.83 1.33 2.18; Ta -1.90 0.09 2.00; Ta 2.02 -1.32 1.47; Ta -0.63 -1.63 -2.33; Si -1.65 0.80 -2.49; Ta -2.36 2.19 -0.41; Ta 1.68 -2.64 -1.01; Ta 0.42 3.29 0.31"}, "host_atoms_displaced_over_1_Å_at_the_start": {}, "rise_in_the_cell's_pressure_on_insertion_GPa": 0.98, "estimated_change_at_a_relaxed_volume_eV": {"solution_energy": -0.02, "barrier": -0.02}, "at_the_top": {"neighbours": {"N": {"count": 2, "shortest_Å": 1.71, "mean_Å": 1.76}, "Si": {"count": 1, "shortest_Å": 2.26, "mean_Å": 2.26}, "Ta": {"count": 6, "shortest_Å": 2.41, "mean_Å": 2.68}}, "charge_e": 0.8, "volume_Å³": 2.4, "moment_μB": 0.0, "atoms_near": "N -1.13 -0.72 -1.06; N -0.52 1.57 0.74; Si 1.79 -1.34 0.30; Ta -1.59 1.29 -1.28; Ta 1.48 1.54 1.21; Ta -0.12 -1.39 2.09; N 2.15 -0.73 -1.34; Ta 0.39 -0.66 -2.61; Ta -0.50 -2.67 -0.47; N -2.07 -0.71 2.36; Ta -1.33 1.26 2.66; N -0.63 1.26 -3.00"}, "moving_most_across_the_top": "the guest", "at_the_end": {"neighbours": {"N": {"count": 2, "shortest_Å": 1.96, "mean_Å": 2.06}, "Si": {"count": 1, "shortest_Å": 2.48, "mean_Å": 2.48}, "Ta": {"count": 7, "shortest_Å": 2.58, "mean_Å": 2.89}}, "charge_e": 0.84, "volume_Å³": 3.0, "moment_μB": 0.0}, "jump_Å": 4.69, "neighbours_left_behind": 13, "other_atoms_that_moved_over_1_Å": [], "band": [[0.0, 0.0], [0.6, 0.19], [1.2, 0.55], [1.7, 0.89], [2.2, 1.05], [2.6, 0.98], [3.0, 0.94], [3.5, 0.71], [4.1, 0.02], [4.4, -0.32], [4.7, -0.46]], "other_bands'_tops_eV": ["1.05", "1.05", "1.64 (unfinished)", "1.71 (unfinished)"], "moved_with_spin": false, "rise_in_the_cell's_pressure_from_start_to_top_GPa": 0.45}}, {"cell": 3, "solution_energy_eV": {"r²SCAN": -0.62, "PBEsol": -0.72, "RPBE": -0.55}, "barrier_eV": {"r²SCAN": 1.55, "PBEsol": 1.68, "RPBE": 1.61}, "top_over_the_element_eV": {"r²SCAN": 0.93, "PBEsol": 0.97, "RPBE": 1.07}, "end_over_start_eV": {"r²SCAN": 0.68, "PBEsol": 1.16, "RPBE": 0.79}, "log10_of_the_hop's_rate_per_s": {"100 °C": {"r²SCAN": -8.1, "PBEsol": -9.8, "RPBE": -8.9, "spread": 1.7}, "400 °C": {"r²SCAN": 1.5, "PBEsol": 0.5, "RPBE": 1.1, "spread": 1.0}}, "in_r²SCAN": {"start's_distance_from_the_void_Å": 1.4, "at_the_start": {"neighbours": {"N": {"count": 3, "shortest_Å": 1.97, "mean_Å": 2.08}, "Si": {"count": 2, "shortest_Å": 2.48, "mean_Å": 2.56}, "Ta": {"count": 7, "shortest_Å": 2.72, "mean_Å": 2.95}}, "charge_e": 0.86, "volume_Å³": 2.8, "moment_μB": 0.0, "atoms_near": "N -1.84 0.66 0.26; N -0.55 -1.99 0.25; N 0.86 0.43 1.97; Si 1.00 1.34 -1.83; Si 2.51 -0.51 -0.69; Ta 0.18 -1.54 2.24; Ta -1.17 1.19 2.21; Ta -2.40 -1.25 0.82; Ta -1.53 2.04 -1.29; Ta 0.62 -2.37 -1.49; N -1.82 -0.85 2.60; Ta 1.57 2.38 1.65; Ta -0.55 -0.03 -3.25; Ta 2.99 -0.16 1.71; N -2.37 0.69 -2.47; Si 2.30 -2.54 0.85"}, "host_atoms_displaced_over_1_Å_at_the_start": {}, "rise_in_the_cell's_pressure_on_insertion_GPa": 0.93, "estimated_change_at_a_relaxed_volume_eV": {"solution_energy": -0.02, "barrier": 0.02}, "at_the_top": {"neighbours": {"N": {"count": 2, "shortest_Å": 1.86, "mean_Å": 1.89}, "Si": {"count": 2, "shortest_Å": 2.52, "mean_Å": 2.65}, "Ta": {"count": 8, "shortest_Å": 2.76, "mean_Å": 3.04}}, "charge_e": 0.85, "volume_Å³": 2.9, "moment_μB": 0.0, "atoms_near": "N -0.43 1.60 0.85; N 0.70 -1.36 1.14; Si -0.18 -1.59 -1.95; N -0.92 1.38 -1.95; Ta 2.20 -1.57 -0.56; Si 2.32 1.43 -0.53; Ta -0.07 2.75 -0.80; Ta 0.97 0.61 -2.65; Ta -2.37 -0.03 -1.75; Ta -0.94 -1.11 2.60; Ta 0.70 2.14 2.36; Ta 1.78 -0.60 2.69; N -2.68 0.12 1.90; N -1.70 -2.55 1.25; Ta -2.36 2.08 1.06; N -0.07 0.59 3.47"}, "moving_most_across_the_top": "Ta, 3.0 Å from the guest", "at_the_end": {"neighbours": {"N": {"count": 3, "shortest_Å": 2.0, "mean_Å": 2.11}, "Si": {"count": 1, "shortest_Å": 2.62, "mean_Å": 2.62}, "Ta": {"count": 7, "shortest_Å": 2.9, "mean_Å": 3.09}}, "charge_e": 0.87, "volume_Å³": 3.2, "moment_μB": 0.0}, "jump_Å": 2.14, "neighbours_left_behind": 6, "other_atoms_that_moved_over_1_Å": ["Ta 1.9"], "band": [[0.0, 0.0], [0.8, 0.25], [1.6, 0.34], [1.7, 0.36], [1.7, 0.59], [1.8, 1.11], [1.8, 1.09], [1.8, 1.45], [1.8, 1.24], [1.9, 0.89], [2.1, 0.7]], "other_bands'_tops_eV": ["1.53", "1.99", "2.41", "1.90 (to no well)", "2.71 (unfinished)", "2.71 (unfinished)", "2.71 (unfinished)"], "proposed_paths_that_gave_no_band": 1, "moved_with_spin": false, "rise_in_the_cell's_pressure_from_start_to_top_GPa": -0.49}}, {"cell": 3, "solution_energy_eV": {"r²SCAN": 0.5, "PBEsol": 0.46, "RPBE": 0.58}, "barrier_eV": {"r²SCAN": 0.86, "PBEsol": 1.07, "RPBE": 0.86}, "top_over_the_element_eV": {"r²SCAN": 1.36, "PBEsol": 1.53, "RPBE": 1.45}, "end_over_start_eV": {"r²SCAN": 0.12, "PBEsol": 0.34, "RPBE": 0.19}, "log10_of_the_hop's_rate_per_s": {"100 °C": {"r²SCAN": 1.3, "PBEsol": -1.5, "RPBE": 1.3, "spread": 2.8}, "400 °C": {"r²SCAN": 6.7, "PBEsol": 5.2, "RPBE": 6.7, "spread": 1.5}}, "host_settled_by_eV": {"r²SCAN": 0.13}, "in_r²SCAN": {"start's_distance_from_the_void_Å": 0.2, "at_the_start": {"neighbours": {"N": {"count": 2, "shortest_Å": 1.99, "mean_Å": 2.0}, "Si": {"count": 2, "shortest_Å": 2.38, "mean_Å": 2.39}, "Ta": {"count": 7, "shortest_Å": 2.44, "mean_Å": 2.8}}, "charge_e": 0.81, "volume_Å³": 2.6, "moment_μB": 0.0, "atoms_near": "N 1.78 0.07 0.88; N -1.69 0.74 0.81; Si -0.85 -2.21 -0.16; Si -2.31 -0.14 -0.66; Ta -0.17 0.70 2.33; Ta 2.15 -0.20 -1.21; Ta -0.84 2.54 -0.17; N -1.62 1.14 -1.82; Ta -0.50 -0.73 -2.61; Ta 1.41 -1.89 1.55; Ta 2.01 2.12 0.70; Si 1.11 2.10 -1.89; N 1.88 -2.41 -0.49; Ta -2.68 -1.00 1.85; N 1.06 -0.58 3.34"}, "host_atoms_displaced_over_1_Å_at_the_start": {"N": 1}, "rise_in_the_cell's_pressure_on_insertion_GPa": 0.96, "estimated_change_at_a_relaxed_volume_eV": {"solution_energy": -0.02, "barrier": -0.04}, "at_the_top": {"neighbours": {"N": {"count": 1, "shortest_Å": 1.89, "mean_Å": 1.89}, "Si": {"count": 2, "shortest_Å": 2.22, "mean_Å": 2.5}, "Ta": {"count": 6, "shortest_Å": 2.51, "mean_Å": 2.76}}, "charge_e": 0.81, "volume_Å³": 2.7, "moment_μB": 0.0, "atoms_near": "N 1.80 -0.54 0.22; Si -1.11 -0.64 1.81; Ta -0.46 1.37 -2.05; Ta 1.69 -1.13 -1.79; Ta 2.03 1.76 -0.44; Ta -1.09 -2.27 -1.12; Ta 1.52 -0.07 2.31; Si -2.18 1.75 -0.02; Si -2.64 -0.16 -1.39; N 1.77 1.92 1.60; Ta 1.32 -2.65 0.95; N 1.77 0.98 -2.48; N 0.98 -2.98 -1.19; N -1.71 2.62 1.48"}, "moving_most_across_the_top": "Si, 2.2 Å from the guest", "at_the_end": {"neighbours": {"N": {"count": 1, "shortest_Å": 1.98, "mean_Å": 1.98}, "Si": {"count": 3, "shortest_Å": 2.39, "mean_Å": 2.62}, "Ta": {"count": 7, "shortest_Å": 2.64, "mean_Å": 2.91}}, "charge_e": 0.83, "volume_Å³": 2.9, "moment_μB": 0.0}, "jump_Å": 2.16, "neighbours_left_behind": 6, "other_atoms_that_moved_over_1_Å": ["Si 1.9", "Si 1.4"], "band": [[0.0, 0.0], [0.5, 0.41], [1.2, 0.47], [1.8, 0.36], [2.0, 0.84], [2.2, 0.67], [2.2, 0.65], [2.2, 0.54], [2.2, 0.12], [2.2, -0.01]], "other_bands'_tops_eV": ["1.23", "1.23", "1.24", "1.04 (unfinished)", "1.27 (unfinished)", "1.27 (unfinished)"], "moved_with_spin": false, "rise_in_the_cell's_pressure_from_start_to_top_GPa": 0.78}}], "run_times": ["a search for paths on the learned potential PET-MAD-S 1.6 (111 atoms): 2,985 s on 16 vCPUs (AMD EPYC).", "r²SCAN relaxations and elastic bands in our DFT code, for a guest in a void, 17 runs (111 atoms): 35 to 192 s each on one H100.", "searches for saddles and their ends with a learned potential, and not DFT, 7 runs (111 atoms): 66 to 150 s each on one shared H100.", "searches for lower electronic states, and single points in r²SCAN, PBEsol and RPBE, in our DFT code, 7 runs (110 to 111 atoms): 40 to 126 s each on one H100.", "a search for paths on the learned potential PET-MAD-S 1.6, 2 runs (111 atoms): 835 to 1,337 s each on 4 vCPUs (Intel Xeon).", "r²SCAN relaxation of an element's crystal in our DFT code (1 atoms): 8 s on 8 vCPUs (AMD EPYC).", "PBEsol relaxation of an element's crystal in our DFT code (1 atoms): 7 s on 8 vCPUs (AMD EPYC).", "RPBE relaxation of an element's crystal in our DFT code (1 atoms): 6 s on 8 vCPUs (AMD EPYC).", "searches for lower electronic states, and single points in r²SCAN, PBEsol and RPBE, in our DFT code, 3 runs (110 atoms): 40 to 50 s each on one H200."]}